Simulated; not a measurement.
{"subject": "InAs with Ca on 1.56% of the In sites (2.8×10²⁰ cm⁻³)", "series": ["Dopants on 1.56% of the In sites of InAs (2.8×10²⁰ cm⁻³)", "Ca on In in InAs"], "host": {"name": "InAs", "space_group": "F-43m", "conventional_vectors_ang": {"a": [6.082, 0.0, 0.0], "b": [0.0, 6.082, 0.0], "c": [0.0, 0.0, 6.082]}, "about": "Its lattice was relaxed beforehand in our DFT code, with r²SCAN+rVV10.", "conduction_edge_at": "Γ", "valence_edge_at": "Γ"}, "cell": {"about": "One neutral dopant in a periodic cell with the undoped lattice, so the dopants form an ordered array, all of them substitutional, with no pairs, clusters or compensating defects. It doesn't show whether so much can be dissolved, or how much of it would be active in a real sample. In particular, one neutral dopant can't form a negative DX centre by taking another's electron.", "formula": "In63As64Ca", "nearest_dopants_apart_ang": 17.2, "vectors_ang": [[0.0, 12.165, 12.165], [12.165, 0.0, 12.165], [12.165, 12.165, 0.0]]}, "structure": {"method": "r²SCAN in VASP 6.6.1 (our patched build), on a k-mesh of 3×3×3, through Γ, with our own optimiser. PBEsol first relaxed 6 starts with no symmetry in a cell of 64 atoms: the dopant on its site, with its neighbours moved out or in, with a bond broken in either of two ways, and shaken. r²SCAN then relaxed the lowest few there, each with the symmetry that it nearly had, and the best once more with no symmetry and a bond stretched. The lowest, and up to three others that might be lower at this concentration, were then relaxed in this cell. A form with less symmetry is taken only if it's lower by about 0.03 eV. In r²SCAN, a dopant whose valence differs from the replaced atom's began with a moment, and unless one is given lost it, or was lower without it. A hybrid's own relaxation, which wasn't run, might trap a carrier that this leaves free.", "site": "In site, beside 4 As", "point_group": "-43m", "keeps_the_site's_symmetry": true, "dopant's_move_ang": 0.0, "bonds_ang": ["As 2.779", "As 2.779", "As 2.779", "As 2.779"], "the_replaced_atom's_bonds_ang": ["As 2.634", "As 2.634", "As 2.634", "As 2.634"], "atoms_near_the_dopant_ang": ["Ca 0.000 0.000 0.000", "As 1.604 -1.604 -1.604", "As -1.604 1.604 -1.604", "As -1.604 -1.604 1.604", "As 1.604 1.604 1.604"]}, "lattice_strain": {"method": "r²SCAN in VASP 6.6.1 (our patched build): the doped cell's stress, less the undoped cell's and corrected for the plane waves' cutoff and the forces left on its atoms, over the host's stiffness. This is the strain that would free the cell, to first order, averaged over the dopant's orientations. It includes the free carriers' own effect. The bands below are at the undoped lattice, and the gap's further change is the undoped host's under this strain, in r²SCAN.", "known_error": "Against measured lattices, for 17 dopants in Si, Ge, diamond, GaAs, GaSb and two oxides, the median error in the strain over the dopants' density was 0.25 Å³, or 9%, with every sign right, which passed our check. In those oxides, Nb's in SrTiO₃ was 1% too large, and Sn's in In₂O₃ 37% too small. It has no layered host.", "mean_linear_strain_percent": 0.115, "linear_strain_over_the_dopants'_density_ang3": 4.12, "gap's_further_change_eV": -0.019}, "bands": {"method": "Each method is a self-consistent run in VASP 6.6.1 (our patched build) on the structure above, with a Gaussian smearing of 0.08 eV and no spin–orbit coupling. Our own script unfolds its orbitals by projecting them on the host's Bloch states. A doped cell's band edge is where most of the weight of the host's edge state has gone, so the dopant's own states may lie in the gap beyond it. Where the dopant splits degenerate states, an edge or valley is the mean of those that fold onto one k-point of the cell. Changes are from the same cell with no dopant, and an edge's own shift is against the mean potential at the cores of the host's atoms beyond the dopant's neighbours. A share on an atom is that of the weight within all the atoms' spheres. Carriers count as free where over half of their orbital (or 35%, if that gives a whole number of them) lies on the host's few states nearest the edge, or nearly all on its nearest dozen, and the edge itself holds some. Two filled orbitals that share one such state evenly count as one. The plane waves reach 330 eV, with the PAW files As_GW, Ca_sv and In_d_GW. The undoped host's Fermi surface for that many carriers comes from fine k-meshes of its primitive cell, in the same method, at 0 K, and gives the rigid bands' values. The unfolded band's shift and slope at 4 pairs of k-points then give the values with the dopant, and those with the same carriers in a uniform background in its place. Those points lie away from the array's Bragg planes, on HSE06's surface for the nearest of 0.5, 1, 2 or 3 carriers in the cell. An ordered array also slows an orbital just by mixing in the host's states that it folds nearby, as a random alloy wouldn't. So the slope is divided by that which the same mixture of up to 14 of the nearest would have in the rigid bands. The Fermi level and the edges keep the array's repulsion between those states, except among nearly level ones, whose mean is taken. The optical mass is ne²/ε₀ωp², with ωp unscreened, so a measured plasma edge lies lower by about √ε∞. It has no enhancement by phonons. None of these functionals has the carriers' dynamical screening, which narrows a real doped crystal's gap, and only the hybrid has part of their exchange. The absorption edge is the lowest vertical transition that the carriers don't block, whether or not it's allowed, with no excitons or band tails. The band that holds no carriers is taken to shift as its edge does. The array folds host states near the valence edge onto each other, and the dopant's self-consistent potential mixes them. The scattering potential is the root-mean-square matrix element between those that first become nearly level, about 0.17 eV from the edge and 0.45 Å⁻¹ apart, times the cell's volume. Where a second band is nearly level at the same wavevector, the mean includes the element with it too, which may be zero by symmetry. In the Born approximation the rate of scattering between them goes as its square. It isn't a mobility, and says nothing of scattering between other states. It's left out where the dopant mixes them strongly with further levels.", "known_error": "The masses missed our check against measured plasma energies: for 10 pairs of host and dopant, HSE06's median error was 32%, and the meta-GGAs' 19 to 34%. In HSE06, Mo in In₂O₃ got no mass, and counts as a miss. P in Ge was within 1%, Sn in In₂O₃ about 10% too light, C in GaAs 45% too heavy, and Nb in SrTiO₃ 65% too light. Two labs' masses for Al in ZnO themselves differ by a factor of 1.8. The rise of the absorption edge, or of the Fermi level over the valence edge, missed our check: for 10 donors in oxides and GaN, HSE06's was always above the measured one, by a median of 0.24 eV, or 82%, and the meta-GGAs' by 0.23 to 0.29 eV. It had the right order in 39 of the 41 pairs of one lab's samples that differ by over 0.05 eV. The gap's narrowing by carriers missed our check: for Si in β-Ga₂O₃ and Zn in GaAs, HSE06 gave only about 12% of that inferred from measurements, and the meta-GGAs about 5%. In our tests on F in ZnO and Al in Si, a cutoff of 620 eV with finer grids moved the meta-GGAs' change of gap, Fermi level and mass by at most 1%. For Al in 54 atoms of Si, a finer k-mesh moved HSE06's by 3%, 1% and under 1%. The array's shape matters. For 147 dopants in two shapes of cell, scaled to one concentration, r²SCAN's change of gap differed by a median of 0.012 eV (28% of it), and for one in ten by over 0.04 eV, or more than its own size. Between two shapes of cell, for 120 donors and acceptors in r²SCAN, the dopant's effect on the Fermi level differed by a median of 0.006 eV (2% of its depth), and for one in ten by over 0.04 eV (9%). Its effect on the mass differed by under 4% of the mass for nine in ten. ", "r²SCAN, a meta-GGA": {"k_mesh": "3×3×3, through Γ", "spin": "It was run without spin.", "outcome": "Each dopant gives 1 free hole to the host's valence band, or 2.8×10²⁰ cm⁻³.", "gap_change_eV": 0.05, "conduction_edge": {"shift_eV": 0.063, "weight_kept_percent": 95, "on_the_dopant_percent": 0.1}, "valence_edge": {"shift_eV": 0.013, "weight_kept_percent": 97, "on_the_dopant_percent": 1.1}, "free_holes": {"with_the_dopant": {"fermi_level_below_the_valence_edge_eV": 0.104, "fermi_level_below_the_conduction_edge_eV": 0.282, "absorption_edge's_rise_eV": 0.264, "optical_mass_in_electron_masses": 0.508, "unscreened_plasma_energy_eV": 0.868}, "undoped_in_a_uniform_background": {"gap_change_eV": 0.005, "fermi_level_below_the_valence_edge_eV": 0.115, "absorption_edge's_rise_eV": 0.23, "optical_mass_in_electron_masses": 0.457, "unscreened_plasma_energy_eV": 0.916}, "undoped_with_rigid_bands": {"fermi_level_below_the_valence_edge_eV": 0.115, "absorption_edge's_rise_eV": 0.225, "optical_mass_in_electron_masses": 0.455, "unscreened_plasma_energy_eV": 0.917, "states_at_the_fermi_level_per_eV_cm3": 3.7e+21}, "rigid_bands'_change_with_spin_orbit_coupling": {"fermi_level's_depth_eV": 0.083, "optical_mass_percent": 22}}, "band_at_the_fermi_surface": {"slope_over_the_undoped_band's": 0.9, "at_each_pair_of_k_points": [0.9, 0.9, 0.9, 0.9], "with_only_the_seven_nearest_put_down_to_the_array": 0.89, "with_the_array's_own_slowing": 0.88, "weight_kept_percent": 93, "on_the_dopant_percent": 1.4, "mostly_in_its_shell": "d", "on_the_replaced_atom_when_undoped_percent": 0.4}, "scattering_potential_for_holes_eV_ang3": 29.0}, "TASK, a meta-GGA made for band gaps": {"k_mesh": "3×3×3, through Γ", "spin": "It was run without spin.", "outcome": "Each dopant gives 1 free hole to the host's valence band, or 2.8×10²⁰ cm⁻³.", "gap_change_eV": 0.05, "conduction_edge": {"shift_eV": 0.065, "weight_kept_percent": 95, "on_the_dopant_percent": 0.1}, "valence_edge": {"shift_eV": 0.015, "weight_kept_percent": 97, "on_the_dopant_percent": 1.0}, "free_holes": {"with_the_dopant": {"fermi_level_below_the_valence_edge_eV": 0.108, "fermi_level_below_the_conduction_edge_eV": 0.813, "absorption_edge's_rise_eV": 0.263, "optical_mass_in_electron_masses": 0.492, "unscreened_plasma_energy_eV": 0.882}, "undoped_in_a_uniform_background": {"gap_change_eV": 0.006, "fermi_level_below_the_valence_edge_eV": 0.119, "absorption_edge's_rise_eV": 0.229, "optical_mass_in_electron_masses": 0.441, "unscreened_plasma_energy_eV": 0.932}, "undoped_with_rigid_bands": {"fermi_level_below_the_valence_edge_eV": 0.119, "absorption_edge's_rise_eV": 0.224, "optical_mass_in_electron_masses": 0.44, "unscreened_plasma_energy_eV": 0.933, "states_at_the_fermi_level_per_eV_cm3": 3.6e+21}}, "band_at_the_fermi_surface": {"slope_over_the_undoped_band's": 0.89, "at_each_pair_of_k_points": [0.9, 0.89, 0.89, 0.89], "with_only_the_seven_nearest_put_down_to_the_array": 0.89, "with_the_array's_own_slowing": 0.88, "weight_kept_percent": 93, "on_the_dopant_percent": 1.3, "mostly_in_its_shell": "d", "on_the_replaced_atom_when_undoped_percent": 0.4}, "scattering_potential_for_holes_eV_ang3": 28.0}, "LAK, a meta-GGA made for gaps and bonding": {"k_mesh": "3×3×3, through Γ", "spin": "It was run without spin.", "outcome": "Each dopant gives 1 free hole to the host's valence band, or 2.8×10²⁰ cm⁻³.", "gap_change_eV": 0.038, "conduction_edge": {"shift_eV": 0.054, "weight_kept_percent": 96, "on_the_dopant_percent": 0.1}, "valence_edge": {"shift_eV": 0.016, "weight_kept_percent": 97, "on_the_dopant_percent": 1.1}, "free_holes": {"with_the_dopant": {"fermi_level_below_the_valence_edge_eV": 0.101, "fermi_level_below_the_conduction_edge_eV": 0.728, "absorption_edge's_rise_eV": 0.238, "optical_mass_in_electron_masses": 0.525, "unscreened_plasma_energy_eV": 0.854}, "undoped_in_a_uniform_background": {"gap_change_eV": 0.002, "fermi_level_below_the_valence_edge_eV": 0.111, "absorption_edge's_rise_eV": 0.213, "optical_mass_in_electron_masses": 0.471, "unscreened_plasma_energy_eV": 0.901}, "undoped_with_rigid_bands": {"fermi_level_below_the_valence_edge_eV": 0.111, "absorption_edge's_rise_eV": 0.211, "optical_mass_in_electron_masses": 0.47, "unscreened_plasma_energy_eV": 0.902, "states_at_the_fermi_level_per_eV_cm3": 3.8e+21}}, "band_at_the_fermi_surface": {"slope_over_the_undoped_band's": 0.89, "at_each_pair_of_k_points": [0.9, 0.89, 0.89, 0.89], "with_only_the_seven_nearest_put_down_to_the_array": 0.89, "with_the_array's_own_slowing": 0.88, "weight_kept_percent": 93, "on_the_dopant_percent": 1.4, "mostly_in_its_shell": "d", "on_the_replaced_atom_when_undoped_percent": 0.4}, "scattering_potential_for_holes_eV_ang3": 28.0}, "no_result": {"HSE06": "It wasn't run in this cell."}}, "run_times": ["PBEsol relaxation of a doped cell in VASP, 6 runs (64 atoms): 260 to 514 s each on 8 vCPUs (AMD EPYC, Intel Xeon).", "r²SCAN relaxation of a doped cell in VASP, 3 runs (64 to 128 atoms): 562 to 3,084 s each on 32 vCPUs (AMD EPYC, Intel Xeon).", "r²SCAN bands of the doped cell in VASP (128 atoms): 3,287 s on 32 vCPUs (Intel Xeon).", "r²SCAN bands of the undoped cell in VASP (128 atoms): 4,623 s on 32 vCPUs (AMD EPYC).", "r²SCAN bands of the undoped cell with carriers in a uniform background in VASP (128 atoms): 4,139 s on 32 vCPUs (AMD EPYC).", "TASK bands of the doped cell in VASP (128 atoms): 2,477 s on 32 vCPUs (AMD EPYC).", "TASK bands of the undoped cell in VASP (128 atoms): 3,340 s on 32 vCPUs (AMD EPYC).", "TASK bands of the undoped cell with carriers in a uniform background in VASP (128 atoms): 4,563 s on 32 vCPUs (AMD EPYC).", "LAK bands of the doped cell in VASP (128 atoms): 3,441 s on 32 vCPUs (AMD EPYC).", "LAK bands of the undoped cell in VASP (128 atoms): 2,325 s on 32 vCPUs (AMD EPYC).", "LAK bands of the undoped cell with carriers in a uniform background in VASP (128 atoms): 3,383 s on 32 vCPUs (AMD EPYC).", "r²SCAN stress of the doped cell in VASP (128 atoms): 3,327 s on 32 vCPUs (AMD EPYC).", "r²SCAN stress of the undoped cell in VASP (128 atoms): 3,291 s on 32 vCPUs (AMD EPYC)."]}